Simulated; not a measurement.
{"formula": "Ni4Rh", "space_group": "I4/mmm", "property": "relaxed structure and formation energy", "method": {"name": "r²SCAN", "program": "dft", "known_error": "On magnetic metals in our tests, it missed measured formation enthalpies by 0.08 eV per atom and volumes by 2% on average. Its competing phases and elements may have used any of our builds. Put on one zero, their energies agreed within 0.13 meV per atom in nine of ten, but about one magnetic run in fifty ended in another state."}, "notes": ["A learned potential took the relaxation's first steps, and DFT finished it. No distortion of lower symmetry was looked for, except any that an order of spins or orbitals brings, so the crystal may be unstable against one.", "The hull is built from a list of measured and predicted phases of these elements, in the same method. Most of those were relaxed by a learned potential and then loosely by DFT, which in a few left the potential's cell as it was.", "In our tests the cohesive energies of 22 transition metals missed by 0.4 eV per atom on average, and a compound carries its elements' errors in proportion.", "The states at the Fermi level are averaged over about 0.1 eV.", "A label such as Ni1 counts that element's sites, in the structure's order.", "The formation energy is relative to ferromagnetic fcc Ni and fcc Rh.", "The calculation leaves out spin–orbit coupling, which is strong on Rh, and can change or remove the moments, and with them the order and any gap.", "r²SCAN can give a metal moments that are too large, or that the real one lacks, and can choose the wrong order."], "structure": {"cell": {"a": 2.545, "c": 17.491}, "sites": [["Ni", "4e", 0, 0, 0.2025], ["Ni", "4e", 0, 0, 0.394], ["Rh", "2a", 0, 0, 0]], "relaxed_in": "r²SCAN", "before_relaxation": {"source": "a calculated one from the Alexandria database", "space_group": "I4/mmm", "cell": {"a": 2.578, "c": 17.619}, "sites": [["Ni", "4e", 0, 0, 0.2024], ["Ni", "4e", 0, 0, 0.3941], ["Rh", "2a", 0, 0, 0]]}}, "values": {"formation_energy_eV_per_atom": 0.028, "energy_above_hull_meV_per_atom": 30, "cohesive_energy_eV_per_atom": 4.78, "band_gap_eV": 0.0, "states_at_fermi_level_per_eV_per_atom": 1.11, "unenhanced_sommerfeld_coefficient_mJ_per_K2_per_mol_of_atoms": 2.62, "density_g_per_cm3": 9.9, "volume_Å3_per_atom": 11.33, "magnetic_order": "ferromagnetic", "kind_of_order_is_decided_in_this_method": true, "net_moment_μB_per_formula_unit": 3.96, "dimensions_of_bonding": 3, "is_polar": false, "nearest_neighbours_Å": {"Ni–Ni": 2.45, "Rh–Rh": 2.55}, "neighbours": {"Ni1": "12 Ni (4 at 2.45, 4 at 2.47 and 4 at 2.55 Å) [cuboctahedron]", "Ni2": "8 Ni (4 at 2.47 and 4 at 2.55 Å) and 4 Rh at 2.58 Å [cuboctahedron]", "Rh": "4 Rh at 2.55 Å and 8 Ni at 2.58 Å [cuboctahedron]"}, "lowest_mixture_of_other_formulas": [{"formula": "Ni", "share_of_atoms": 0.8}, {"formula": "Rh", "share_of_atoms": 0.2}], "energy_above_that_mixture_meV_per_atom": 28}, "notes_on_the_results": {"notes": ["The crystal lies 30 meV per atom above another structure of this formula, one from Alexandria in space group I4/m. That structure has a formation energy of −0.002 eV per atom and 11.3 Å³ per atom, and is listed with 5 atoms in its primitive cell. On its own mesh of k-points, that structure's gap is zero in r²SCAN."]}, "run_times": {"relaxation_and_ground_state": ["The learned potential PET-OMat, first guess at the structure, which DFT may not use (5 atoms): 8 s on 4 vCPUs (Intel Xeon).", "r²SCAN single point, 15 runs: from 9 s (5 atoms, 243 k-points, spin-polarised) to 62 s (10 atoms, 784 k-points, spin-polarised) on 4 vCPUs (Intel Xeon), summing to 6.1 min.", "r²SCAN single point, 9 runs (spin-polarised, light settings): from 6 s (10 atoms, 512 k-points) to 21 s (10 atoms, 576 k-points) on 16 vCPUs, summing to 2.0 min.", "r²SCAN relaxation (5 atoms, 675 k-points, spin-polarised, 4 steps): 34 s on 4 vCPUs (Intel Xeon).", "r²SCAN relaxation, 3 runs (spin-polarised): from 9 s (5 atoms, 1,600 k-points, 5 steps) to 28 s (10 atoms, 360 k-points, 6 steps) on 16 vCPUs, summing to 46 s.", "r²SCAN single point with band energies (5 atoms, 1,600 k-points, bands at 346 k-points, spin-polarised): 18 s on 16 vCPUs (Intel Xeon).", "Together these used 76 vCPU-minutes."]}}